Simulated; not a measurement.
{"formula": "TiCu2Au3", "space_group": "P4/mmm", "property": "plasma frequency and Fermi velocity", "method": {"name": "r²SCAN", "program": "The DFT code and BoltzTraP2 26.3.1", "known_error": "In our tests on 28 metals, its plasma frequencies missed the measured ones by 13% in the median and were mostly too high, most of all in the magnets Fe and FeSn, at 1.7 and 2.6 times the measured."}, "notes": ["BoltzTraP2 interpolated the bands from 528 irreducible k-points. The sums over the Fermi surface are at 300 K, without spin–orbit coupling. The plasma frequency is Drude's, unscreened. All electrons are taken to have one mean free path λ, which isn't calculated. Correlations that make electrons heavier are left out.", "These are the figures of the magnetic order that is given, and can change much with that order.", "The remaining notes are on the crystal's structure and ground state.", "r²SCAN can give a metal moments that are too large, or that the real one lacks, and can choose the wrong order."], "caution": "The crystal's structure or ground state is in some doubt; see the notes after the results.", "values": {"plasma_frequency_eV": 5.86, "rms_fermi_velocity_1e5_m_per_s": 6.62, "resistivity_times_mean_free_path_1e-16_ohm_m2": 10.1, "lowest_plasma_frequency_eV": 5.03, "highest_plasma_frequency_eV": 6.23, "resistivity_times_mean_free_path_along_best_axis_1e-16_ohm_m2": 9.06, "resistivity_times_mean_free_path_along_worst_axis_1e-16_ohm_m2": 13.1, "spin_polarisation_of_current_percent": 2}, "structure": {"cell": {"a": 3.055, "c": 9.851}, "sites": [["Ti", "1a", 0, 0, 0], ["Cu", "2g", 0, 0, 0.344], ["Au", "1d", 0.5, 0.5, 0.5], ["Au", "2h", 0.5, 0.5, 0.1826]], "relaxed_in": "r²SCAN", "starting_structure": "a calculated one from the Alexandria database"}, "ground_state": {"method": "r²SCAN", "program": "dft", "energy_above_hull_meV_per_atom": 64, "magnetic_order": "ferromagnetic", "kind_of_order_is_decided_in_this_method": false}, "notes_on_the_results": {"notes": ["The plasma frequency is 6.23 eV in the ab plane and 5.03 along c, with a root mean square of 5.86.", "The resistivity times λ is 9.06 × 10⁻¹⁶ Ω m² in the ab plane and 13.1 along c, with a harmonic mean of 10.1.", "The mean plasma frequency is 4.19 eV for the majority spin and 4.09 eV for the minority spin, which add in squares. In these sums the two spins have 0.29 and 0.17 states per eV and atom, with root-mean-square velocities of 5.92 and 7.70 × 10⁵ m/s. With one relaxation time, the current's spin polarisation is 2%, in favour of the majority spin.", "The remaining notes are on the crystal's structure and ground state.", "The magnetic order is undecided, since the lowest states are too close to rank with confidence."]}, "run_times": {"this_property": ["r²SCAN single point with band energies (6 atoms, 1,024 k-points, bands at 90 k-points, spin-polarised): 32 s on 4 vCPUs (Intel Xeon).", "r²SCAN single point with band energies, 4 runs (6 atoms, 1,024 k-points, spin-polarised): from 13 s (bands at 216 k-points) to 17 s (bands at 528 k-points) on 16 vCPUs (AMD EPYC), summing to 61 s.", "BoltzTraP2, band interpolation and Boltzmann transport, 3 runs (6 atoms, 13 bands): from 13 s (90 irreducible k-points) to 27 s (528 irreducible k-points) on 4 vCPUs (AMD EPYC), summing to 61 s.", "Together these used 22 vCPU-minutes."]}}